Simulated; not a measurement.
{"formula": "LaMg3Bi3", "space_group": "R-3", "property": "doping limits", "method": {"name": "r²SCAN+rVV10 supercells of the charged native defects, at one k-point, corrected for their size, and set against HSE06's band edges", "program": "VASP 6.6.1, with our DFT code for the band edges and the permittivity, and pydefect 0.10.1 for the correction", "known_error": "Where two crystals' limits differed by 0.75 eV or more, the one with the lower value had reached the higher measured carrier density in 26 of 26 p-type pairs, mostly against three oxides, and 36 of 47 n-type ones, and in wide gaps the limits can be too hopeful by 0.7 eV or more."}, "notes": ["The limits are from vacancies of La, Mg and Bi; interstitial La, Mg and Bi; the antisites Bi on La, Bi on Mg, La on Bi, La on Mg, Mg on Bi and Mg on La. Net charges are in brackets, with any spin. With its electrons paired, each is taken at its usual charges, or, if it has none, at growing charges of both signs, up to one that is too great for it, and beyond 4 only as far as its ions' full charges lead. Unpaired electrons are tried where one of those states has a level for them. A listed state needn't be the defect's stable one anywhere in the gap, and at a high charge may include carriers that the host traps beside it. The supercell has 56 atoms, and its images lie 12.2 Å apart. There, at one mean-value k-point, away from Γ, VASP relaxed 92 defect structures with PBEsol, and then, with r²SCAN+rVV10, each defect's best at each charge that it held. A relaxation stops, often at its first step in the second functional, once it is predicted to gain under 4 meV more in the first or 8 meV in the second, and that gain is counted. One that runs out of steps may have up to 50 meV left. The size correction (after Kumagai and Oba) uses a static permittivity of 18 to 24 by axis.", "A limit is the Fermi level at which the first of these native defects costs nothing, and says nothing of whether a dopant dissolves or is shallow.", "The remaining notes are on the crystal's structure and ground state.", "Without spin–orbit coupling, the gap in r²SCAN+rVV10 of a compound of Pb, Bi or Po can be far wider than the real one, as it is in PbTe and Bi₂Te₃.", "With spin–orbit coupling a gap in r²SCAN+rVV10 is usually too narrow, so it needn't be nearer the real one than the gap without."], "structure": {"cell": {"a": 8.25, "c": 22.95}, "sites": [["La", "6c", 0, 0, 0.1663], ["Mg", "18f", 0.0022, 0.3343, 0.6235], ["Bi", "18f", 0.0014, 0.3319, 0.42]], "relaxed_in": "r²SCAN+rVV10", "starting_structure": "a guess, made by putting other elements into another crystal's structure, and relaxing or resizing it with learned potentials"}, "values": {"host_band_gap_eV": 1.04, "p_type_limit_above_valence_band_eV": 0.19, "n_type_limit_below_conduction_band_eV": -0.06, "growth_for_these_limits": "the best for each doping"}, "ground_state": {"method": "r²SCAN+rVV10", "program": "our DFT code", "energy_above_hull_meV_per_atom": 0, "magnetic_order": "none"}, "notes_on_the_results": {"notes": ["Aligned by the mean electrostatic potential, HSE06's valence-band top lies 0.05 eV below r²SCAN+rVV10's, and its conduction-band bottom 0.05 eV above r²SCAN+rVV10's, whose gap is 0.95 eV with the supercell's settings. These values leave out spin–orbit coupling, which narrows the ground state's gap by 0.48 eV. The chemical potentials are bounded by the crystal's competing phases, calculated in our DFT code with r²SCAN+rVV10 at 0 K. Any lower form of its own formula is ignored.", "p-type limit: 0.19 eV, counted from the valence-band top into the gap. With the Fermi level there, interstitial La (3+) and interstitial Mg (2+) cost nothing. By HSE06's edges that is too near the edge to tell whether p-type doping is hindered. This is in the growth that favours p-type doping most, with chemical potentials, counted from the elements at 0 K, of −2.64 eV for La, −0.53 eV for Mg and 0.00 eV for Bi, in equilibrium with elemental Bi.", "In that growth, with the Fermi level at the valence-band top, the formation energies, in the order in which the donors would pin it, are −0.58 eV for interstitial La (3+), −0.39 eV for interstitial Mg (2+), 0.10 eV for interstitial La (2+, spin 1/2), 0.28 eV for interstitial Bi (3+), 0.75 eV for interstitial Bi (2+, spin 1/2), 2.48 eV for La on Bi (4+), 2.24 eV for Mg on Bi (3+), 0.78 eV for Bi on Mg (+), 2.65 eV for La on Bi (3+, spin 1/2), 3.05 eV for the Bi vacancy (3+), 2.58 eV for the Bi vacancy (2+, spin 1/2), 2.67 eV for Mg on Bi (2+, spin 1/2), 3.01 eV for La on Bi (2+, spin 1), 1.63 eV for La on Mg (+), 1.66 eV for interstitial Bi (+), 2.28 eV for the Bi vacancy (+), 3.13 eV for Mg on Bi (+) and 3.53 eV for La on Bi (+, spin 3/2). Where a defect costs more at a greater charge, by these energies it never takes that charge with the Fermi level in the gap. Interstitial La (3+) has 6 Bi at 3.32 Å and 5 Mg at 4.04 Å.", "n-type limit: −0.06 eV, counted from the conduction-band bottom into the gap, and so inside the band. Only with the Fermi level there would the La vacancy (3−) cost nothing. By HSE06's edges that is too near the edge to tell whether n-type doping is hindered. This is in the growth that favours n-type doping most, with chemical potentials, counted from the elements at 0 K, of −1.80 eV for La, 0.00 eV for Mg and −0.81 eV for Bi, in equilibrium with elemental Mg and solid LaBi from the Materials Project.", "In that growth, with the Fermi level at the conduction-band bottom, the formation energies, in the order in which the acceptors would pin it, are 0.17 eV for the La vacancy (3−), 0.08 eV for Mg on La (−), 0.39 eV for the Mg vacancy (2−), 2.54 eV for Bi on La (4−), 2.20 eV for Mg on Bi (3−), 2.42 eV for Bi on La (3−, spin 1/2), 2.53 eV for interstitial Bi (3−), 3.61 eV for La on Bi (4−), 2.83 eV for the Bi vacancy (3−), 1.92 eV for Mg on Bi (2−, spin 1/2), 3.13 eV for La on Bi (3−, spin 1/2), 2.40 eV for the Bi vacancy (2−, spin 1/2), 2.51 eV for interstitial Bi (2−, spin 1/2), 2.72 eV for Bi on La (2−, spin 1), 2.83 eV for La on Bi (2−, spin 1), 2.06 eV for Mg on Bi (−, spin 1), 2.21 eV for the Bi vacancy (−), 2.56 eV for Bi on La (−, spin 1/2), 2.61 eV for interstitial Bi (−) and 2.67 eV for La on Bi (−, spin 1/2). Where a defect costs more at a greater charge, by these energies it never takes that charge with the Fermi level in the gap. Around the La vacancy (3−), its 6 nearest Bi (at first 3.31 Å away) move about 0.05 Å inwards, and its 6 nearest Mg (at first 3.94 to 3.97 Å away) move about 0.1 Å inwards.", "Bi on La (2+), Bi on La (+), Bi on Mg (3+), Bi on Mg (2+), La on Bi (6+), La on Bi (5+), Mg on Bi (5+) and Mg on Bi (4+) are left out, since each doesn't hold that charge here, and takes electrons from the valence band or from distant atoms. Bi on La (6−) and Bi on La (5−) are left out, since each doesn't hold that charge here, and gives electrons to the conduction band or to distant atoms. A hole or an electron in a wide orbital that is made of a band's own states is taken to move with that band's edge from r²SCAN to HSE06. The formation energies above include that change, which is 0.10 eV for the Bi vacancy (3+), 0.05 eV for the Bi vacancy (2+, spin 1/2), 0.05 eV for interstitial La (2+, spin 1/2), 0.19 eV for the Bi vacancy (3−), 0.09 eV for the Bi vacancy (−), 0.14 eV for the Bi vacancy (2−, spin 1/2), 0.09 eV for Bi on La (2−, spin 1), 0.05 eV for Bi on La (−, spin 1/2), 0.09 eV for La on Bi (2−, spin 1), 0.19 eV for La on Bi (4−), 0.14 eV for La on Bi (3−, spin 1/2) and 0.09 eV for Mg on Bi (3−)."]}, "run_times": {"this_property": ["Our DFT code, r²SCAN single point, 2 runs (14 atoms): 7 s (25 k-points) and 18 s (98 k-points) on 4 vCPUs (AMD EPYC).", "Our DFT code, r²SCAN single point with band energies, 2 runs (14 atoms, 25 k-points): 8 s (bands at 32 k-points) and 15 s (bands at 44 k-points) on 16 vCPUs (AMD EPYC).", "Our DFT code, r²SCAN single point with band energies (14 atoms, 25 k-points, bands at 15 k-points): 11 s on 4 vCPUs (AMD EPYC).", "Our DFT code, HSE06 single point with band energies (14 atoms, 50 k-points, bands at 1 k-point): 2.5 min on 16 vCPUs (AMD EPYC).", "Our DFT code, r²SCAN single point with band energies (14 atoms, 50 k-points, bands at 4 k-points): 26 s on 4 vCPUs (Intel Xeon).", "Our DFT code, r²SCAN DFPT Γ-point phonons, permittivity and Born charges with their ground state (14 atoms, 4×4×4 k-mesh, 6×6×6 k-mesh for the density and further k-points of its own for the field's response): 3.4 min on 16 vCPUs (AMD EPYC).", "pydefect, finite-size charge corrections, 137 runs: 2 to 4 s each on 4 vCPUs, summing to 5.1 min.", "Its runs, timed or not, include those on the perfect crystal, and any on an element, but not those behind its hull of competing phases."]}}